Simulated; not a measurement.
{"material": "Fm-3m Au(100) on P-6m2 MoP(10-10)", "family": "joints between two conductors", "design": {"substrate": "MoP", "film": "Au", "fit": 1}, "method": "One abrupt interface between two stoichiometric slabs in vacuum, at 0 K, with the film strained to the substrate. Indices are on the axes of each space group's standard setting. Each crystal was relaxed beforehand in r²SCAN+rVV10 in VASP. The learned potential PET-MAD ranked its faces and endings, and with D3 chose the arrangement, and but for magnetic metals and some other magnets set the film's thinning and inner displacements and each slab's far face, which DFT holds as they are. r²SCAN+rVV10 in our DFT code (PAW, 480 eV, dipole correction) relaxed up to 6 Å on each side of the interface, and the same atoms of each slab alone, for up to three pairs of endings. The values are those of the pair with the highest work of separation less the cost of its two cuts, which is the potential's less what the bare slabs gain in DFT.", "check_against_measurements": {"summary": "The works were compared with published values for 30 pairs. The 6 pairs of solid elements, whose values rest on estimated surface energies, were 0.27 J/m² off (root mean square), but the 24 of a metal on a carbide, nitride or boride, mostly measured as liquid drops and then raised by 28% (the median by which the solid metals' calculated surface energies exceed their liquids' measured surface tensions), were 1.3 J/m² too high on average, and their differences hardly beat predicting none (1.15 against 1.26 J/m²). The work functions of 41 faces, nearly all of elements, were 0.31 eV off, and 0.11 eV too low on average. Works between other compounds, and the distance, are unchecked. About a fifth of the library was added after this comparison: most of its magnets, ordered alloys and semimetals, every crystal of over 24 atoms, and those with Pr, Nd or a noble gas.", "properties": {"work of separation": {"bar": "missed, with an error in a change of 1.18 J/m², against a bar of 0.45 and 1.44 for predicting no change", "least_change_taken_as_resolved": "1.45 J/m²"}, "contact potential": {"bar": "missed, with an error in a change of 0.41 eV, against a bar of 0.30 and 0.82 for predicting no change", "least_change_taken_as_resolved": "0.45 eV"}}}, "warnings": ["Nothing tests how far the two crystals would react in time, or whether this interface could be grown. Other faces, endings or oxygen contents can give very different values."], "substrate": {"formula": "MoP", "space_group": "P-6m2", "lattice_lengths_A": [3.229, 3.229, 3.18], "face": "(10-10)", "cells_in_the_ending": 1, "outer_planes_before_relaxing": "P, Mo at 0.9 Å, P at 2.8 Å", "on_the_relaxed_bare_face": "each element's outermost atom lies at a depth of 0.0 Å for P and 1.0 Å for Mo", "bare_work_function_eV": 5.4}, "film": {"formula": "Au", "space_group": "Fm-3m", "lattice_lengths_A": [4.112, 4.112, 4.112], "face": "(100)", "cells_in_the_ending": 1, "outer_planes_before_relaxing": "Au, Au at 2.1 Å", "note": "The lattice lengths are the unstrained crystal's, and the bare levels the strained film's.", "bare_work_function_eV": 5.2}, "fit": "5 cells of Au(100) on 4 of MoP(10-10), with [031] along [0001], in 41.1 Å² and 70 atoms; the film is strained by −0.7% and −2.2% in the plane and +2.2% along its normal", "values": {"work_of_separation_J_per_m2": 1.94, "shortest_distance_across_A": 2.33, "contact_potential_eV": -0.2}, "standard_errors": {}, "definitions": {"work_of_separation_J_per_m2": "The energy to part the interface into two relaxed slabs, with the film still strained.", "shortest_distance_across_A": "The shortest distance between an atom of the substrate and one of the film.", "contact_potential_eV": "The film's work function less the substrate's, on the bare faces that join."}, "search": ["the learned potential PET-MAD, with D3's dispersion, relaxed 32 placings, and has a work of separation of 2.25 J/m² for this one", "MoP ends, before relaxing and in one cell of its face, in P, Mo at 0.9 Å, P at 2.8 Å"], "other_endings": [], "bonding": "shortest distance across 2.33 Å (Au–P, the film's atom first); contacts within 1.17 times their covalent radii and 0.7 Å of both atoms' shortest: Au–P 17.0 per nm² at 2.33–2.74 Å, Au–Mo 7.3 per nm² at 3.08–3.14 Å", "structure": {"cell_A": [[6.36, 0.0, 0.0], [0.0, 6.458, 0.0], [0.0, 0.0, 38.4]], "symbols": "Mo P Mo P Mo P Mo P Mo P Mo P Mo P Mo P Mo P Mo P Mo P Mo P Mo P Mo P Mo P Mo P Mo P Mo P Mo P Mo P Au Au Au Au Au Au Au Au Au Au Au Au Au Au Au Au Au Au Au Au Au Au Au Au Au Au Au Au Au Au", "substrate_atoms": 40, "positions_from_the_learned_potential_A": [[6.36, 3.23, 6.93], [1.59, 1.61, 7.64], [6.36, 1.61, 9.54], [1.59, 0.0, 10.46], [0.0, 3.23, 12.33], [1.59, 1.61, 13.26], [0.0, 1.61, 15.12], [1.59, 6.45, 16.03], [6.35, 6.45, 17.86], [1.59, 1.61, 18.79], [6.36, 6.46, 6.93], [1.59, 4.84, 7.64], [6.36, 4.84, 9.54], [1.59, 3.23, 10.46], [0.0, 6.46, 12.33], [1.59, 4.84, 13.26], [0.0, 4.84, 15.11], [1.59, 3.23, 16.04], [6.36, 3.23, 17.87], [1.58, 4.83, 18.84], [3.18, 3.23, 6.93], [4.77, 1.61, 7.64], [3.18, 1.61, 9.54], [4.77, 0.0, 10.46], [3.18, 3.23, 12.33], [4.77, 1.61, 13.26], [3.18, 1.62, 15.12], [4.77, 6.45, 16.03], [3.18, 6.44, 17.86], [4.77, 1.6, 18.84], [3.18, 6.46, 6.93], [4.77, 4.84, 7.64], [3.18, 4.84, 9.54], [4.77, 3.23, 10.46], [3.18, 6.46, 12.33], [4.77, 4.84, 13.26], [3.18, 4.84, 15.12], [4.77, 3.23, 16.04], [3.19, 3.22, 17.87], [4.78, 4.85, 18.89], [2.27, 3.43, 31.47], [2.9, 5.36, 29.37], [2.27, 3.44, 27.26], [2.91, 5.37, 25.15], [2.29, 3.46, 23.06], [2.93, 5.44, 20.85], [3.54, 0.84, 31.47], [4.17, 2.78, 29.37], [3.54, 0.85, 27.26], [4.18, 2.79, 25.15], [3.57, 0.83, 23.06], [4.14, 2.81, 20.9], [6.08, 2.14, 31.47], [0.36, 4.07, 29.37], [6.09, 2.14, 27.26], [0.36, 4.09, 25.15], [6.06, 2.16, 23.06], [0.35, 4.04, 20.88], [1.0, 6.01, 31.47], [1.63, 1.49, 29.37], [1.0, 6.02, 27.26], [1.63, 1.5, 25.15], [0.99, 6.0, 23.05], [1.63, 1.51, 21.11], [4.81, 4.72, 31.47], [5.45, 0.2, 29.37], [4.81, 4.73, 27.26], [5.45, 0.2, 25.15], [4.81, 4.73, 22.98], [5.51, 0.19, 20.83]], "relaxed_positions_A": [[6.36, 3.23, 6.93], [1.59, 1.61, 7.64], [6.36, 1.61, 9.54], [1.59, 0.0, 10.46], [0.0, 3.23, 12.33], [1.59, 1.61, 13.26], [-0.0, 1.62, 15.13], [1.59, 6.46, 16.05], [6.33, 6.47, 17.89], [1.59, 1.61, 18.83], [6.36, 6.46, 6.93], [1.59, 4.84, 7.64], [6.36, 4.84, 9.54], [1.59, 3.23, 10.46], [0.0, 6.46, 12.33], [1.59, 4.84, 13.26], [-0.0, 4.84, 15.12], [1.59, 3.23, 16.05], [6.37, 3.25, 17.9], [1.58, 4.84, 18.87], [3.18, 3.23, 6.93], [4.77, 1.61, 7.64], [3.18, 1.61, 9.54], [4.77, 0.0, 10.46], [3.18, 3.23, 12.33], [4.77, 1.61, 13.26], [3.18, 1.62, 15.13], [4.77, 6.46, 16.04], [3.17, 6.44, 17.89], [4.77, 1.62, 18.89], [3.18, 6.46, 6.93], [4.77, 4.84, 7.64], [3.18, 4.84, 9.54], [4.77, 3.23, 10.46], [3.18, 6.46, 12.33], [4.77, 4.84, 13.26], [3.18, 4.84, 15.12], [4.77, 3.23, 16.05], [3.21, 3.23, 17.9], [4.78, 4.86, 18.9], [2.27, 3.42, 31.47], [2.9, 5.36, 29.37], [2.27, 3.43, 27.26], [2.91, 5.37, 25.18], [2.29, 3.47, 23.08], [2.94, 5.42, 20.85], [3.54, 0.84, 31.47], [4.18, 2.78, 29.37], [3.54, 0.85, 27.26], [4.18, 2.79, 25.17], [3.58, 0.82, 23.08], [4.14, 2.81, 20.93], [6.08, 2.13, 31.47], [0.36, 4.07, 29.37], [6.09, 2.14, 27.26], [0.36, 4.07, 25.17], [6.06, 2.16, 23.08], [0.36, 4.03, 20.89], [1.0, 6.01, 31.47], [1.63, 1.49, 29.37], [1.0, 6.02, 27.26], [1.64, 1.5, 25.16], [0.99, 5.98, 23.07], [1.64, 1.48, 21.16], [4.81, 4.72, 31.47], [5.45, 0.19, 29.37], [4.82, 4.72, 27.26], [5.46, 0.2, 25.17], [4.82, 4.73, 23.01], [5.5, 0.18, 20.85]], "largest_force_eV_per_A": 0.02}, "run_times": ["structure search with the learned potential PET-MAD and D3 (70 atoms): 85 s on 16 vCPUs (Intel Xeon).", "r²SCAN+rVV10 relaxation of a slab in our DFT code, 3 runs (30 to 70 atoms): 86 to 277 s each on 16 vCPUs (AMD EPYC, Intel Xeon).", "r²SCAN+rVV10 single point of a slab in our DFT code, 3 runs (30 to 70 atoms): 39 to 326 s each on 16 vCPUs (AMD EPYC, Intel Xeon)."]}